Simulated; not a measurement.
{"formula": "Mg2Sc3CrS8", "space_group": "R-3m", "property": "orbital make-up of the electronic states", "method": {"name": "r²SCAN, with Löwdin's projections of the states", "program": "our DFT code", "known_error": "In our tests on 61 crystals, our DFT code and VASP agreed within 0.05 eV on a centre and 1 point on a share nine times in ten, but another choice of orbitals often changes a share by 10 to 60% of itself, and typically moves a centre by 0.1 eV, or by 0.3 for an early metal's d and 0.7 for a metal's p."}, "notes": ["Our DFT code projects the states on free atoms' orbitals, made orthogonal by Löwdin's method, and our own script averages over energy, so counts and shares are approximate.", "A shell's centre is the mean energy of the middle 80% of its filled states, over all its element's atoms, and its marks are the means around their 10% and 90% points. Its count includes its share of the bonds, so a formally empty shell has one too.", "Energies are from the valence-band top, and states are counted down to −17 eV. A shell may have gaps between its marks, so its centre is a mean and needn't be a level. Weight in a distant band can pull a mark far out, and the centre too.", "The shares of the highest filled and the lowest empty state are means over any states that are degenerate with them. Those within 0.3 eV can differ, since a flatter band nearby can outweigh that state.", "The rest of the states lies in shells that aren't named, such as most elements' outer s, or in no orbital, as between the atoms. Most metals' empty p shells aren't projected on, so their neighbours' counts and shares take in part of that weight.", "The d shell of Sc is wide enough to take in part of the neighbours' states, so its weight in the filled states can be too high.", "The remaining notes are on the crystal's structure and ground state.", "r²SCAN can choose the wrong magnetic order, or give one to a crystal that really has none."], "caution": "The crystal's structure or ground state is in some doubt; see the notes after the results.", "structure": {"cell": {"a": 7.471, "c": 18.196}, "sites": [["Mg", "6c", 0, 0, 0.3743], ["Sc", "9d", 0.5, 0, 0.5], ["Cr", "3a", 0, 0, 0], ["S", "6c", 0, 0, 0.242], ["S", "18h", 0.1523, 0.8477, 0.0817]], "relaxed_in": "r²SCAN", "starting_structure": "a calculated one from the Materials Project"}, "values": {"filled_shells": {"Sc 3d": {"electrons_per_atom": 1.6, "centre_eV": null, "lower_mark_eV": null, "upper_mark_eV": -1.1}, "Cr 3d": {"electrons_per_atom": 4.6, "centre_eV": -1.76, "lower_mark_eV": -4.3, "upper_mark_eV": -0.4}, "S 3p": {"electrons_per_atom": 5.0, "centre_eV": -2.1, "lower_mark_eV": -3.7, "upper_mark_eV": -0.6}}, "shares_within_0.3_eV_of_the_valence_band_top_percent": {"S 3p": 84, "Cr 3d": 12, "Sc 3d": 2, "the rest": 2}, "shares_within_0.3_eV_of_the_conduction_band_bottom_percent": {"Cr 3d": 48, "S 3p": 24, "Sc 3d": 16, "the rest": 11}, "shares_of_the_highest_filled_state_percent": {"S 3p": 88, "Cr 3d": 10, "the rest": 1}, "shares_of_the_lowest_empty_state_percent": {"Cr 3d": 56, "S 3p": 22, "Sc 3d": 8, "the rest": 14}}, "ground_state": {"method": "r²SCAN", "program": "our DFT code", "energy_above_hull_meV_per_atom": 21, "magnetic_order": "antiferromagnetic"}, "notes_on_the_results": {"notes": ["Part of Sc 3d lies far down, among the s bands, which pull its lower mark down to −9.4 eV, and can pull its centre too, which comes out at −2.65 eV, so neither is given as a value.", "The remaining notes are on the crystal's structure and ground state.", "Without a U, the gap in r²SCAN of a compound with moments on an open d shell can be several times too narrow."]}, "run_times": {"this_property": ["Our DFT code, r²SCAN single point with density of states (28 atoms, 4×4×4 k-mesh, 9×9×9 k-mesh for the density of states, spin-polarised): 59 s on 16 vCPUs (AMD EPYC)."]}}